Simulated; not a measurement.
{"formula": "Li2SrOsCl8", "space_group": "P-1", "property": "relaxed structure and formation energy", "method": {"name": "r²SCAN+rVV10", "program": "dft"}, "notes": ["A learned potential took the relaxation's first steps, and DFT finished it. No distortion of lower symmetry was looked for, except any that an order of spins or orbitals brings, so the crystal may be unstable against one.", "The values with spin–orbit coupling rest on a further run, with no atom moved and the spins started along c. All the others leave it out.", "The hull is built from a list of measured and predicted phases of these elements, in the same method. Most of those were relaxed by a learned potential and then loosely by DFT, which in a few left the potential's cell as it was.", "In our tests the cohesive energies of 22 transition metals missed by 0.4 eV per atom on average, and a compound carries its elements' errors in proportion.", "A label such as Cl1 counts that element's sites, in the structure's order.", "The formation energy is relative to bcc Li, fcc Sr (ferromagnetic in r²SCAN+rVV10, unlike the real metal; the moments lower that metal by about 8 meV per Sr atom), hcp Os and Cl₂ molecules.", "Our list of phases has no other structure of this formula, so none was compared.", "Its gap is called direct or indirect in the zone of the magnetic cell, which is twice as large as the crystal's primitive cell and folds its bands.", "Without a U, the gap in r²SCAN+rVV10 of a compound with moments on an open d shell can be several times too narrow.", "The magnetic orders were compared without spin–orbit coupling, which is strong on Os, and can change which is lowest.", "r²SCAN+rVV10 can choose the wrong magnetic order, or give one to a crystal that really has none."], "caution": "Some of these results are doubtful; see the notes after them.", "values": {"formation_energy_eV_per_atom": -1.647, "energy_above_hull_meV_per_atom": 77, "cohesive_energy_eV_per_atom": 3.67, "band_gap_eV": 0.78, "gap_is_direct": true, "least_direct_gap_eV": 0.78, "density_g_per_cm3": 3.33, "volume_Å3_per_atom": 23.92, "magnetic_order": "antiferromagnetic", "kind_of_order_is_decided_in_this_method": true, "net_moment_μB_per_formula_unit": 0.0, "formation_energy_with_spin_orbit_eV_per_atom": -1.652, "band_gap_with_spin_orbit_eV": 0.78, "dimensions_of_bonding": 3, "is_polar": false, "nearest_neighbours_Å": {"Os–Cl": 2.29, "Li–Cl": 2.34, "Sr–Cl": 2.81}, "neighbours": {"Li": "5 Cl at 2.34 to 2.70 Å", "Sr": "6 Cl (2 at 2.81, 2 at 2.90 and 2 at 2.93 Å) [SrCl₆ octahedron, angles 71 to 109°]", "Os": "6 Cl (2 at 2.29, 2 at 2.36 and 2 at 2.37 Å) [OsCl₆ octahedron]", "Cl1": "1 Os at 2.29 Å and 1 Li at 2.70 Å", "Cl2 and Cl3": "1 Os at 2.36 to 2.37 Å, 1 Li at 2.52 to 2.55 Å and 1 Sr at 2.90 to 2.93 Å", "Cl4": "2 Li at 2.34 and 2.44 Å (94° apart) and 1 Sr at 2.81 Å"}, "shortest_distances_of_other_pairs_Å": {"Li–Li": 3.5}, "lowest_mixture_of_other_formulas": [{"formula": "OsCl4", "space_group": "Cmmm", "share_of_atoms": 0.417, "formation_energy_eV_per_atom": -0.676, "structure_is_from": "the Materials Project"}, {"formula": "LiCl", "space_group": "Fm-3m", "share_of_atoms": 0.333, "formation_energy_eV_per_atom": -2.126, "structure_is_from": "the Materials Project"}, {"formula": "SrCl2", "space_group": "Pnma", "share_of_atoms": 0.25, "formation_energy_eV_per_atom": -2.932, "structure_is_by_analogy": true}], "energy_above_that_mixture_meV_per_atom": 77}, "structure": {"cell": {"a": 5.933, "b": 6.049, "c": 8.069, "alpha": 86.1, "beta": 85.6, "gamma": 84.98}, "sites": [["Li", "2i", 0.4487, 0.467, 0.2164], ["Sr", "1a", 0, 0, 0], ["Os", "1b", 0, 0, 0.5], ["Cl", "2i", 0.2229, 0.2917, 0.4912], ["Cl", "2i", 0.2224, 0.8092, 0.7039], ["Cl", "2i", 0.2488, 0.8363, 0.2899], ["Cl", "2i", 0.2966, 0.3396, 0.9842]], "relaxed_in": "r²SCAN+rVV10", "before_relaxation": {"source": "a calculated one from the Alexandria database", "space_group": "P-1", "cell": {"a": 6.09, "b": 6.211, "c": 8.22, "alpha": 89.32, "beta": 89.34, "gamma": 84.35}, "sites": [["Li", "2i", 0.4931, 0.4952, 0.2053], ["Sr", "1a", 0, 0, 0], ["Os", "1b", 0, 0, 0.5], ["Cl", "2i", 0.2203, 0.2779, 0.4969], ["Cl", "2i", 0.2265, 0.8203, 0.7062], ["Cl", "2i", 0.2285, 0.822, 0.2934], ["Cl", "2i", 0.3021, 0.3276, 0.9976]]}}, "notes_on_the_results": {"notes": ["Through its 5 Cl, Li shares an edge with 1 Li, and corners with 4 Sr and 3 Os. Through its 6 Cl, Sr shares edges with 2 Os, and corners with 8 Li. Through its 6 Cl, Os shares edges with 2 Sr, and corners with 6 Li.", "The SrCl₂ in the mixture lies 9 meV per atom below a measured form, which is in space group Fm-3m (COD 1541509).", "By the formula's charges, its Os has four 5d electrons, and in an octahedron spin–orbit coupling usually leaves such an ion with no moment (J = 0). So the real crystal may well have no moments on Os, and no order of them. In our tests K₂OsBr₆ and Ba₂YIrO₆ kept their moments even with the coupling, though both are really non-magnetic (Warzanowski et al., doi:10.1103/PhysRevB.108.125120, 2023; and Hammerath et al., arXiv:1707.06027, 2017)."], "on_the_method": {"known_error": "On compounds with a large volume per atom in our tests, it missed measured formation enthalpies by 0.06 eV per atom and volumes by 1.7% on average. Its competing phases and elements may have used any of our builds. Put on one zero, their energies agreed within 0.13 meV per atom in nine of ten, but about one magnetic run in fifty ended in another state."}}, "run_times": {"relaxation_and_ground_state": ["The learned potential PET-MAD, first guess at the structure, which DFT may not use (12 atoms): 13 s on 4 vCPUs (AMD EPYC).", "r²SCAN+rVV10 single point, 14 runs (spin-polarised): from 5 s (12 atoms, 48 k-points, light settings) to 47 s (24 atoms, 72 k-points) on 16 vCPUs, summing to 3.6 min.", "r²SCAN+rVV10 single point (12 atoms, 48 k-points, light settings): 18 s on 4 vCPUs (Intel Xeon).", "r²SCAN+rVV10 relaxation (12 atoms, 64 k-points, spin-polarised, 10 steps): 34 s on 16 vCPUs (Intel Xeon).", "r²SCAN+rVV10 single point with band energies, 3 runs (24 atoms, spin-polarised): from 11 s (3×3×3 k-mesh, bands at 13 k-points) to 1.7 min (72 k-points, bands at 154 k-points) on 16 vCPUs, summing to 2.6 min.", "r²SCAN+rVV10+SOC single point with band energies (24 atoms, 3×3×3 k-mesh, bands at 13 k-points): 64 s on 16 vCPUs (Intel Xeon).", "Together these used 2.1 vCPU-hours."]}}